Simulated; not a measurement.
{"formula": "Pd5Sb2", "space_group": "P6_3cm", "property": "Bader charges", "method": {"name": "r²SCAN, with Bader's analysis of the density", "program": "our DFT code", "known_error": "In our tests on over 100 crystals, our DFT code's and VASP's mean charges of an element differed by 0.01 e in the median, and by about 0.3 e at most, in perchlorates, where our DFT code's match a calculation with all the electrons."}, "notes": ["Sites are numbered by element in the order of the structure's list, and are given only where an element's atoms differ by 0.05 e or more.", "A Bader charge is not an oxidation state: in a salt it's usually smaller, and in an alloy it also counts how the atoms share the space.", "Our own script averages the atoms' charges, and gives any maximum of the density on a bond between two like atoms of a non-metal or metalloid to those atoms.", "Electrons between the atoms, as in an electride, count as an atom's unless the density has a maximum there.", "The values leave out spin–orbit coupling."], "values": {"mean_charges_e": {"Pd": -0.23, "Sb": 0.58}, "charges_of_unlike_sites_e": {"Pd1": -0.24, "Pd2": -0.24, "Pd3": -0.21, "Pd4": -0.28, "Pd5": -0.23, "Pd6": -0.19, "Sb1": 0.63, "Sb2": 0.59, "Sb3": 0.55}, "mean_basin_volumes_Å3": {"Pd": 16.7, "Sb": 17.7}}, "structure": {"cell": {"a": 7.663, "c": 14.018}, "sites": [["Pd", "2a", 0, 0, 0], ["Pd", "4b", "1/3", "2/3", 0.1459], ["Pd", "6c", 0.262, 0, 0.1709], ["Pd", "6c", 0.3102, 0, 0.3784], ["Pd", "6c", 0.3703, 0, 0.7691], ["Pd", "6c", 0.372, 0, 0.9794], ["Sb", "2a", 0, 0, 0.2998], ["Sb", "4b", "1/3", "2/3", 0.3461], ["Sb", "6c", 0.3318, 0, 0.573]], "relaxed_in": "r²SCAN", "starting_structure": "a measured one from the Crystallography Open Database"}, "ground_state": {"method": "r²SCAN", "program": "our DFT code", "energy_above_hull_meV_per_atom": 2, "magnetic_order": "none"}, "run_times": {"this_property": ["Our DFT code, r²SCAN single point with Bader charges (42 atoms, 196 k-points): 2.1 min on 16 vCPUs (AMD EPYC)."]}}